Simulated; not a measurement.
{"formula": "KFeCr2O7(O2)", "space_group": "P2_1/m", "property": "effective masses", "method": {"name": "r²SCAN+U without spin–orbit coupling or phonons, as the bare bands' conductivity masses, averaged over each edge's carriers at 300 K", "program": "The DFT code and BoltzTraP2 26.3.1"}, "notes": ["A carrier's mass is the harmonic mean over directions.", "The distance to the next band is the least at one k-point, among the states within 0.1 eV of the edge.", "A density-of-states mass is that of one band with both spins which would hold as many carriers.", "The moments are held in their order, which a real crystal may have lost at 300 K. Another order, even of nearly the same energy, can halve or double a heavy mass.", "Values are capped at 50 mₑ. A heavier mass is only rough, and the interpolation's noise can make it far too light.", "These masses can depend strongly on the U, and with the same U two codes differed by a quarter in one of our tests. Real carriers in such a crystal may hop as small polarons, which are left out.", "Coordinates of k are in the reciprocal axes of the conventional cell.", "The remaining notes are on the crystal's structure and ground state.", "In our tests on oxides, the gap in r²SCAN with a U missed measured ones by 0.5 eV on average, and was about as often too wide as too narrow.", "r²SCAN+U can choose the wrong magnetic order, or give one to a crystal that really has none."], "caution": "Some of these results are doubtful; see the notes after them.", "values": {"electron_mass_mₑ": 1.8, "electron_masses_by_direction_mₑ": {"along b": 1.0, "at 14° from [10−1]": 2.2, "at 22° from the normal to the bc plane": 4.7}, "electron_density_of_states_mass_mₑ": 1.2, "effective_density_of_conduction_states_at_300_K_per_cm3": 3.5e+19, "conduction_bottom_at": "zone-boundary point k = (0, 0, 0.5)", "distance_to_the_next_conduction_band_of_its_spin_eV": 0.03, "distance_to_the_conduction_bottom_of_the_other_spin_eV": 0.47, "hole_mass_mₑ": 4.4, "hole_masses_by_direction_mₑ": {"along b": 1.5, "at 5° from a": "over 50", "at 5° from the normal to the ab plane": "over 50"}, "hole_density_of_states_mass_mₑ": 5.1, "effective_density_of_valence_states_at_300_K_per_cm3": 2.9e+20, "valence_top_at": "zone-boundary point k = (0.5, 0, 0)", "distance_to_the_next_valence_band_of_its_spin_eV": 0.67, "distance_to_the_valence_top_of_the_other_spin_eV": 0.23}, "structure": {"cell": {"a": 7.5, "b": 5.463, "c": 9.562, "beta": 93.09}, "sites": [["K", "2e", 0.018, 0.25, 0.2075], ["Fe", "2e", 0.525, 0.25, 0.2481], ["Cr", "2e", 0.2085, 0.25, 0.6187], ["Cr", "2e", 0.714, 0.25, 0.9017], ["O", "2e", -0.0022, 0.25, 0.6118], ["O", "2e", 0.2614, 0.25, 0.442], ["O", "2e", 0.4453, 0.25, 0.4385], ["O", "2e", 0.6271, 0.25, 0.0551], ["O", "2e", 0.928, 0.25, 0.9234], ["O", "4f", 0.2856, 0.4996, 0.6975], ["O", "4f", 0.3469, 0.5007, 0.1871]], "relaxed_in": "r²SCAN+U (U = 2.5 eV on Fe and 1 eV on Cr)", "starting_structure": "a calculated one from the Alexandria database"}, "ground_state": {"method": "r²SCAN+U", "program": "dft", "energy_above_hull_meV_per_atom": 91, "magnetic_order": "ferromagnetic", "kind_of_order_is_decided_in_this_method": false}, "notes_on_the_results": {"notes": ["Holes, whose edge lies at the zone-boundary point k = (0.5, 0, 0): 1.48 mₑ along b, 200 at 5° from a and 280 at 5° from the normal to the ab plane, with a harmonic mean of 4.39. Their density-of-states mass, that of one band with both spins which would hold as many carriers as all their valleys do, is 5.10 mₑ. At the edge's own wavevector, the next band of its spin lies 0.85 eV lower. Among the states within 0.1 eV of the edge, that vertical distance falls to about 0.67 eV. The other spin's edge lies about 0.23 eV lower.", "The gap of these bands, 0.72 eV, is well under HSE06's, 1.43, but HSE06 can overstate the gaps of such compounds, so either may be the nearer.", "The remaining notes are on the crystal's structure and ground state.", "The magnetic order is undecided, since the lowest states are too close to rank with confidence.", "The gap depends on the order: in r²SCAN+U and on the same k-points, another state, with opposed spins and no net moment, has a gap that is 0.10 eV wider."], "on_the_method": {"known_error": "We have no test on magnets or on bands as narrow as its holes', whose masses depend strongly on the functional and the U, and whose real carriers often hop as small polarons."}}, "run_times": {"this_property": ["r²SCAN+U single point with band energies, 5 runs (26 atoms, 100 k-points, spin-polarised): from 36 s (bands at 46 k-points) to 2.2 min (bands at 320 k-points) on 16 vCPUs (Intel Xeon), summing to 6.7 min.", "BoltzTraP2, band interpolation and Boltzmann transport (26 atoms, 7 bands, 546 irreducible k-points): 5 s on 4 vCPUs (Intel Xeon).", "Together these used 1.8 vCPU-hours."]}}